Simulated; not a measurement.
{"formula": "CmTiO3Cl", "space_group": "C2/m", "property": "refractive index and optical absorption", "method": {"name": "r²SCAN by independent particles, moved to HSE06's gap, without excitons, local fields, phonons or spin–orbit coupling", "program": "dft", "known_error": "We have no test on magnets, and in our tests on 54 other crystals with direct gaps over 1.2 eV, it missed the refractive index measured below the gap by 3% on average."}, "notes": ["In a magnet one shift for all transitions is crude, and those within an ion's own shell, which colour many such crystals, are missing. If p, d or f levels of Cm form a band edge, spin–orbit coupling mixes them, which can brighten a weak or forbidden transition, though not one that parity forbids, and can shrink the spread between polarisations. r²SCAN misplaces the f levels of Cm, so the transitions from or to them are unreliable.", "Spin–orbit coupling, which is left out, narrows the band gap by an estimated 0.50 eV, and may move the onsets by as much.", "The onsets share the error of HSE06's gap. We have no test on such magnets, and in our tests on four magnetic dioxides of actinides HSE06 missed the measured gap by 0.3 eV on average.", "The remaining notes are on the crystal's structure and ground state.", "Nearly all the compounds of Cm from which the hull is built are copies of like elements' compounds, so a missing competing phase is likelier than usual.", "The gap in r²SCAN is typically 20 to 30% too narrow, by our tests.", "With spin–orbit coupling a gap in r²SCAN is usually too narrow, so it needn't be nearer the real one than the gap without.", "r²SCAN can choose the wrong magnetic order, or give one to a crystal that really has none."], "values": {"refractive_index_at_long_wavelengths": 2.05, "electronic_permittivity": 4.22, "refractive_index_at_589_nm": 2.1, "refractive_index_at_589_nm_by_polarisation": {"along b": 2.09, "at 44° from c": 2.09, "at 27° from a": 2.13}, "birefringence_at_long_wavelengths": 0.04, "birefringence_at_589_nm": 0.043, "abbe_number": 32, "onset_of_direct_absorption_at_1_per_μm_eV": 4.62, "onset_above_band_gap_eV": 0.14, "onset_of_direct_absorption_at_10_per_μm_eV": 5.17, "direct_absorption_at_589_nm_per_μm": 0, "efficiency_of_an_ideal_solar_cell_0.5_μm_thick_by_direct_absorption_percent": 0.0}, "structure": {"cell": {"a": 9.753, "b": 3.949, "c": 10.215, "beta": 106.91}, "sites": [["Cm", "4i", 0.2199, 0, 0.2047], ["Ti", "4i", 0.3789, 0, 0.5648], ["O", "4i", 0.1676, 0, 0.4399], ["O", "4i", 0.3509, 0, 0.7376], ["O", "4i", 0.4229, 0, 0.3802], ["Cl", "4i", 0.1116, 0, 0.9027]], "relaxed_in": "r²SCAN", "starting_structure": "a guess, made by putting other elements into another crystal's structure, with its cell estimated from like compounds, by learned potentials and a fit to DFT's volumes"}, "ground_state": {"method": "r²SCAN", "program": "dft", "energy_above_hull_meV_per_atom": 3, "magnetic_order": "antiferromagnetic"}, "notes_on_the_results": {"notes": ["Every transition is moved up by 1.59 eV, which makes the least direct gap 4.53 eV, as in HSE06. The band gap in HSE06 is 4.47 eV, and without phonons nothing is absorbed between the two.", "The transition across r²SCAN's least direct gap is forbidden or nearly so: its Kane energy 2|p|²/m is under 0.01 eV. The first transition at that point whose mean Kane energy is 1 eV or more lies 2.35 eV higher.", "Some polarisation reaches 1 per μm at 4.53 eV, and at 4.88 eV all of them do, a spread of 0.34 eV. The first polarisation lies at 17° from b and the last at 37° from a, 85° apart. In between, the strongest absorption falls back to 1.4 per μm, at 4.60 eV.", "Up to 12 eV, the mean ε₂, smoothed by 0.1 eV, has peaks of 4.0 at 6.7 eV, 5.2 at 8.0 eV and 5.6 at 9.4 eV."]}, "run_times": {"this_property": ["HSE06 single point with band energies (24 atoms, 24 k-points, bands at 5 k-points, spin-polarised): 11 min on 16 vCPUs (Intel Xeon).", "r²SCAN single point with independent-particle optics, 2 runs (24 atoms, 120 k-points, spin-polarised): 72 s (1 k-point for the optics, 108 empty bands) and 63 min (146 empty bands, k·p interpolation between the k-points) on 16 vCPUs (Intel Xeon).", "Together these used 20 vCPU-hours."]}}